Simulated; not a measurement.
{"formula": "C10H16MnO9S", "space_group": "P2_1", "property": "band gap and magnetic moments under pressure", "method": {"name": "r²SCAN+rVV10, from cells of slightly less and more volume with the shape and atoms relaxed, at 0 K", "program": "dft", "known_error": "In our tests of r²SCAN on nine mostly stiff crystals without moments, the gap's dE/d ln V was on average 1.0 eV from the measured one and its dE/dP 7 meV per GPa, though a soft crystal's error per GPa can be many times that, and those tests say nothing of a magnet's slopes."}, "notes": ["Its molecules, chains or layers are only weakly bound to one another, so the modulus, and any slope per GPa, is rough.", "The remaining notes are on the crystal's structure and ground state.", "Without a U, the gap in r²SCAN+rVV10 of a compound with moments on an open d shell can be several times too narrow.", "r²SCAN+rVV10 can choose the wrong magnetic order, or give one to a crystal that really has none."], "caution": "The crystal's structure or ground state is in some doubt; see the notes after the results.", "values": {"gap_slope_with_pressure_meV_per_GPa": -122, "gap_slope_with_log_volume_eV": 2.48, "least_direct_gap_slope_with_log_volume_eV": 2.42, "log_moment_slope_with_log_volume": 0.0, "hydrostatic_bulk_modulus_GPa": 20.4}, "structure": {"cell": {"a": 5.008, "b": 11.23, "c": 11.917, "beta": 95.19}, "sites": [["Mn", "2a", 0.0706, 0.0018, 0.4079], ["H", "2a", 0.0543, 0.3087, 0.8605], ["H", "2a", 0.0779, 0.445, 0.3844], ["H", "2a", 0.1469, 0.5835, 0.404], ["H", "2a", 0.1424, 0.4371, 0.1106], ["H", "2a", 0.2447, 0.8568, 0.9982], ["H", "2a", 0.2518, 0.2152, 0.4132], ["H", "2a", 0.295, 0.8787, 0.8137], ["H", "2a", 0.3683, 0.0382, 0.2277], ["H", "2a", 0.3635, 0.8206, 0.4719], ["H", "2a", 0.4174, 0.2195, 0.7979], ["H", "2a", 0.4117, 0.1258, 0.6779], ["H", "2a", 0.4297, 0.4868, 0.959], ["H", "2a", 0.4833, 0.9243, 0.2897], ["H", "2a", 0.5154, 0.8411, 0.7134], ["H", "2a", 0.5134, 0.1389, 0.4193], ["H", "2a", 0.4583, 0.4296, 0.4783], ["C", "2a", 0.0212, 0.6183, 0.1344], ["C", "2a", 0.0493, 0.7366, 0.1018], ["C", "2a", 0.1067, 0.2588, 0.6648], ["C", "2a", 0.1561, 0.7406, 0.6985], ["C", "2a", 0.1624, 0.5288, 0.0838], ["C", "2a", 0.221, 0.7642, 0.0205], ["C", "2a", 0.2866, 0.1718, 0.7346], ["C", "2a", 0.326, 0.5571, 0.9999], ["C", "2a", 0.3583, 0.6755, 0.9677], ["C", "2a", 0.3776, 0.8039, 0.7702], ["O", "2a", 0.0545, 0.2986, 0.3274], ["O", "2a", 0.1185, 0.7244, 0.3762], ["O", "2a", 0.1373, 0.082, 0.7851], ["O", "2a", 0.1536, 0.5032, 0.44], ["O", "2a", 0.2003, 0.3627, 0.6528], ["O", "2a", 0.1968, 0.635, 0.6658], ["O", "2a", 0.3149, 0.9656, 0.2656], ["O", "2a", 0.3496, 0.1504, 0.4568], ["O", "2a", 0.3601, 0.8959, 0.5123], ["S", "2a", 0.4149, 0.2122, 0.1328]], "relaxed_in": "r²SCAN+rVV10", "starting_structure": "a measured one from the Crystallography Open Database"}, "ground_state": {"method": "r²SCAN+rVV10", "program": "dft", "energy_above_hull_meV_per_atom": 142, "band_gap_eV": 2.9, "magnetic_order": "antiferromagnetic", "kind_of_order_is_decided_in_this_method": false}, "notes_on_the_results": {"notes": ["With 2% less and more volume (steps of 0.02 in ln V), and the shape and atoms relaxed, in the same magnetic order, the pressure changes by +0.44 and −0.38 GPa, which is a bulk modulus of 20.4 GPa. Each 1% of volume changes a by 0.20%, b by 0.32% and c by 0.47%, and the angles too.", "The r²SCAN+rVV10 gap changes by −51 meV when squeezed and by +48 meV when stretched, so dE/d ln V is 2.48 eV and dE/dP is −121.7 meV per GPa.", "The least direct gap changes by −50 meV when squeezed and by +47 meV when stretched, so its dE/d ln V is 2.42 eV and its dE/dP is −118.6 meV per GPa.", "The integral of the spin density's size, which is 0.14 μB per atom, changes by −0.01% when squeezed and by +0.01% when stretched, so d ln m/d ln V is 0.00.", "The remaining notes are on the crystal's structure and ground state.", "Its volume ends 6% smaller than in the measured structure from which it began. The calculation leaves out thermal and zero-point expansion.", "The magnetic order is undecided, since the lowest states are too close to rank with confidence.", "The gap depends on the order: in r²SCAN+rVV10 and on the same k-points, another state, with a net moment of 5.0 μB per formula unit, has a gap that is 0.06 eV narrower."]}, "run_times": {"this_property": ["r²SCAN+rVV10 relaxation in a fixed cell, 7 runs (74 atoms, 72 k-points, spin-polarised): from 2.9 min (1 step) to 12 min (10 steps) on 16 vCPUs, summing to 55 min.", "r²SCAN+rVV10 single point with band energies, 3 runs (74 atoms, 72 k-points, bands at 101 k-points, spin-polarised): 3.0 to 3.9 min each on 16 vCPUs, summing to 10 min.", "Together these used 17 vCPU-hours."]}}